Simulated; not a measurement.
{"subject": "a clean grain boundary", "material": "Mo (bcc)", "boundary": "Σ9 (7 7 10)/(-1 -1 14)[1-10] asymmetric tilt boundary", "method": "Plane-wave PAW DFT in our DFT code, at 0 K, without vibrations or spin–orbit coupling. The cell is a periodic bicrystal of 116 atoms, with two equivalent boundaries about 13 Å apart. r²SCAN relaxed its atoms (to 0.01 eV/Å, from a shaken start in place of the program's test for saddles) and its third vector, with the other two held at r²SCAN's bulk lattice. The boundary's energy is the bicrystal's excess over the perfect crystal, on the same k-points in the plane. The work of separation is the energy to part one boundary into two faces in the same repeat, so it has no plastic work and no larger reconstruction. The faces are as the cut leaves them, and may keep part of the boundary. r²SCAN relaxed the faces on a coarser mesh, and their energy is on the bicrystal's. The values in PBEsol and RPBE are single points on r²SCAN's structures, scaled evenly to each method's own bulk volume. The bicrystal's mesh has 56 k-points, a Gaussian smearing of 0.15 eV is extrapolated to none, and the smooth cutoff's middle is 450 eV in r²SCAN, 450 eV in PBEsol and 450 eV in RPBE. The search for lower electronic states was on for these energies.", "search": "Potentials only proposed the structures. 1,646 trials, many with annealing, varied the grains' slide and the boundary's number of atoms, in repeats of up to 2 coincidence cells. Most ran on the learned potential NEP89, and the learned potential PET-MAD ranked the best. The first two searches, which were independent, ended on the same energy. r²SCAN relaxed 6 candidates, and this is the lowest that ended soundly, or the simplest within 0.003 J/m² plus 0.7% of it. The cut is the weakest that the potential found among 94 flat and wavy ones, with the two weakest compared in r²SCAN.", "lab_check": "This sort missed its lab check, of clean boundaries in metals. The median of three of our higher-energy boundaries stood for a polycrystal. The energies were measured hot, and ours are at 0 K. Works of separation are unchecked.", "our_tests": "These are of samples from all our crystals. Of 62 boundaries searched again, about three times as long and from other seeds, 4 fell by 3 to 5% in energy and no other by over 1%. In 30, grains 1.7 times as thick changed the energy by 1.3% on average (at most 6.5%), and the excess volume by 0.03 Å (10% of its mean). Relaxing 13 again, with no symmetry and the program's own tolerances and test for saddles, left 12 within 0.5%, while one grain of the other transformed. On six, VASP's r²SCAN was within 3% of our DFT code's in the work of separation, and in the energy within 4%, or 0.003 J/m² for a twin of 0.02.", "geometry": {"disorientation_deg": 38.9, "lower_grain's_directions": {"x": "[1-10]", "y": "[55-7]"}, "r²SCAN_lattice_constants_A": [3.151, 3.151, 3.151], "in_series": ["the misorientation of the (114) twin, on other planes through [1-10], at 25.2° (the plane's inclination to (114))"]}, "boundary_energy_J_m2": {"r²SCAN": 2.264, "PBEsol": 2.224, "RPBE": 2.019}, "work_of_separation_J_m2": {"r²SCAN": 4.42, "PBEsol": 4.72, "RPBE": 3.81}, "agreement": "The methods agree on the sign of the boundary's energy, and span 11% of r²SCAN's value. The methods agree on the sign of the work of separation, and span 21% of r²SCAN's value.", "r²SCAN_form": {"about": "A bond joins atoms within 3.8 Å. An atom is disturbed if its nearest shells, of twelve or more atoms, lie, as a root mean square, over a tenth of the shortest bond from their places in either grain. A hole's radius is the distance from its middle to the nearest nucleus. Counts are for one boundary.", "excess_volume_A3_per_A2": 0.29, "repeat_in_coincidence_cells": 1, "repeat's_area_A2": 69.8, "the_boundary's_plane_is": "no mirror or glide plane", "disturbed_atoms_per_nm2": 34.4, "net_bonds_missing_per_nm2": 12.9, "bonds_cut_in_separation_per_nm2": 60.1, "shortest_distances_A": {"bicrystal": {"Mo–Mo": 2.42}, "bulk": {"Mo–Mo": 2.73}}, "roomiest_hole's_radius_A": {"bicrystal": 2.21, "bulk": 1.76}}, "r²SCAN_sites": {"about": "The 12 most disturbed of the boundary's unlike sites, and then the bulk's.", "columns": ["element", "height_over_the_boundary_A", "in_each_repeat", "bonds", "shortest_bond_A", "mean_bond_A", "voronoi_volume_A3", "bader_charge_e"], "rows": [["Mo", 0.28, 1, 11, 2.55, 2.79, 15.5, -0.23], ["Mo", -0.49, 1, 11, 2.54, 2.76, 15.3, -0.16], ["Mo", -0.31, 1, 12, 2.54, 2.88, 16.3, -0.15], ["Mo", 1.23, 1, 13, 2.42, 2.95, 15.7, -0.1], ["Mo", 0.89, 1, 11, 2.54, 2.81, 15.5, -0.17], ["Mo", -0.97, 1, 12, 2.42, 2.89, 16.0, -0.15], ["Mo", -1.41, 1, 13, 2.63, 2.98, 16.6, -0.16], ["Mo", -0.61, 1, 13, 2.65, 2.96, 17.4, 0.05], ["Mo", 0.56, 1, 16, 2.76, 3.1, 18.8, 0.21], ["Mo", -1.04, 1, 13, 2.63, 2.96, 17.7, 0.05], ["Mo", 1.69, 1, 13, 2.64, 2.9, 16.1, -0.04], ["Mo", 1.25, 1, 16, 2.69, 3.17, 19.2, 0.16], ["Mo", "bulk", null, 14, 2.73, 2.91, 15.6, 0.0]]}, "r²SCAN_other_forms": [{"repeat_in_coincidence_cells": 1, "boundary_energy_J_m2": 2.308, "excess_volume_A3_per_A2": 0.29}, {"repeat_in_coincidence_cells": 2, "boundary_energy_J_m2": 2.327, "excess_volume_A3_per_A2": 0.29}], "r²SCAN_structure": {"about": "The relaxed bicrystal, in Cartesian Å. One boundary lies at z = 13.27, and the other at about 0.", "cell": [[4.456, 0.0, 0.0], [0.0, 15.675, 0.0], [0.0, 3.018, 26.547]], "atoms": ["Mo 3.34 13.82 0.48", "Mo 1.11 4.78 0.66", "Mo 1.11 7.44 0.78", "Mo 3.34 1.14 1.14", "Mo 1.11 10.15 1.21", "Mo 1.11 12.75 1.58", "Mo 3.34 3.66 1.69", "Mo 3.34 6.40 1.86", "Mo 1.11 15.52 1.97", "Mo 3.34 9.04 2.44", "Mo 1.11 2.51 2.66", "Mo 3.34 11.71 2.68", "Mo 1.11 5.24 3.16", "Mo 3.34 14.41 3.18", "Mo 1.11 7.91 3.46", "Mo 3.34 1.39 3.75", "Mo 1.11 10.62 3.88", "Mo 3.34 4.13 4.24", "Mo 1.11 13.31 4.28", "Mo 3.34 6.82 4.63", "Mo 1.11 15.98 4.80", "Mo 3.34 9.51 5.00", "Mo 1.11 2.98 5.33", "Mo 3.34 12.20 5.42", "Mo 1.11 5.69 5.76", "Mo 3.34 14.88 5.90", "Mo 1.11 8.39 6.16", "Mo 3.34 1.89 6.42", "Mo 1.11 11.10 6.54", "Mo 3.34 4.58 6.91", "Mo 1.11 13.79 7.02", "Mo 3.34 7.28 7.28", "Mo 1.11 16.47 7.54", "Mo 3.34 9.98 7.69", "Mo 1.11 3.47 8.03", "Mo 3.34 12.69 8.12", "Mo 1.11 6.16 8.44", "Mo 3.34 15.37 8.65", "Mo 1.11 8.86 8.81", "Mo 3.34 2.36 9.16", "Mo 1.11 11.55 9.21", "Mo 3.34 5.06 9.56", "Mo 1.11 14.28 9.70", "Mo 3.34 7.76 9.98", "Mo 1.11 1.27 10.27", "Mo 3.34 10.43 10.28", "Mo 1.11 3.96 10.76", "Mo 3.34 13.16 10.78", "Mo 1.11 6.64 11.00", "Mo 3.34 15.83 11.47", "Mo 1.11 9.28 11.59", "Mo 1.11 12.02 11.75", "Mo 3.34 2.92 11.86", "Mo 3.34 5.53 12.24", "Mo 1.11 14.54 12.30", "Mo 3.34 8.24 12.66", "Mo 3.34 10.89 12.78", "Mo 1.11 1.86 12.96", "Mo 1.11 6.72 13.55", "Mo 3.34 13.45 13.83", "Mo 1.11 11.05 14.17", "Mo 3.34 1.96 14.48", "Mo 1.11 15.52 14.51", "Mo 1.11 4.22 14.53", "Mo 3.34 6.48 14.97", "Mo 1.11 8.72 15.19", "Mo 3.34 10.96 15.55", "Mo 1.11 13.18 15.64", "Mo 3.34 15.36 15.92", "Mo 1.11 1.94 16.07", "Mo 3.34 4.10 16.14", "Mo 1.11 6.31 16.48", "Mo 3.34 8.54 16.71", "Mo 1.11 10.76 17.09", "Mo 3.34 13.00 17.23", "Mo 1.11 15.20 17.51", "Mo 3.34 17.43 17.64", "Mo 1.11 3.96 17.78", "Mo 3.34 6.16 18.05", "Mo 1.11 8.38 18.30", "Mo 3.34 10.62 18.59", "Mo 1.11 12.84 18.81", "Mo 3.34 15.05 19.03", "Mo 1.11 17.27 19.22", "Mo 3.34 3.81 19.34", "Mo 1.11 6.01 19.63", "Mo 3.34 8.24 19.82", "Mo 1.11 10.46 20.17", "Mo 3.34 12.68 20.36", "Mo 1.11 14.88 20.65", "Mo 3.34 17.10 20.77", "Mo 1.11 3.64 20.96", "Mo 3.34 5.85 21.18", "Mo 1.11 8.07 21.40", "Mo 3.34 10.31 21.69", "Mo 1.11 12.53 21.94", "Mo 3.34 14.73 22.21", "Mo 1.11 16.94 22.35", "Mo 3.34 3.50 22.48", "Mo 1.11 5.69 22.76", "Mo 3.34 7.93 22.90", "Mo 1.11 10.15 23.28", "Mo 3.34 12.38 23.51", "Mo 1.11 14.59 23.85", "Mo 3.34 16.75 23.92", "Mo 1.11 3.33 24.07", "Mo 3.34 5.51 24.35", "Mo 1.11 7.73 24.44", "Mo 3.34 9.97 24.80", "Mo 1.11 12.22 25.02", "Mo 3.34 14.48 25.46", "Mo 3.34 3.17 25.48", "Mo 1.11 16.74 25.51", "Mo 3.34 7.64 25.82", "Mo 1.11 5.24 26.16", "Mo 3.34 11.97 26.44"]}, "run_times": ["search for the boundary's low forms, on the learned potential NEP89 (in LAMMPS) and the learned potential PET-MAD, 2 runs: 891 to 1,262 s each on 16 vCPUs (AMD EPYC, Intel Xeon).", "r²SCAN relaxation of the bulk, in our DFT code (1 atoms): 12 s on 16 vCPUs (AMD EPYC).", "r²SCAN relaxation of one form of the boundary, with single points of it and of the perfect crystal, in our DFT code, 4 runs (114 to 116 atoms): 744 to 910 s each on 16 vCPUs (AMD EPYC, Intel Xeon).", "r²SCAN relaxation of one form of the boundary, with single points of it and of the perfect crystal, in our DFT code, 2 runs (232 to 236 atoms): 1,427 to 1,669 s each on 32 vCPUs (AMD EPYC).", "r²SCAN single points of the bicrystal and the perfect crystal, in our DFT code, 3 runs (116 to 232 atoms): 1,245 to 3,065 s each on 32 vCPUs (AMD EPYC, Intel Xeon).", "search for the weakest cut, on the learned potential PET-MAD (116 atoms): 130 s on 16 vCPUs (AMD EPYC).", "r²SCAN relaxation and single point of the cleaved cell, in our DFT code, 2 runs (116 atoms): 2,567 to 5,649 s each on 32 vCPUs (Intel Xeon).", "PBEsol relaxation of the bulk, in our DFT code (1 atoms): 13 s on 16 vCPUs (AMD EPYC).", "PBEsol single points of the bicrystal and the perfect crystal, in our DFT code, in which at least one calculation stopped for want of memory: 949 s on 16 vCPUs (AMD EPYC).", "PBEsol single points of the bicrystal and the perfect crystal, in our DFT code (116 atoms): 595 s on 32 vCPUs (AMD EPYC).", "PBEsol single point of the cleaved cell, in our DFT code (116 atoms): 550 s on 32 vCPUs (AMD EPYC).", "RPBE relaxation of the bulk, in our DFT code (1 atoms): 13 s on 16 vCPUs (AMD EPYC).", "RPBE single points of the bicrystal and the perfect crystal, in our DFT code, in which at least one calculation stopped for want of memory: 451 s on 16 vCPUs (AMD EPYC).", "RPBE single points of the bicrystal and the perfect crystal, in our DFT code (116 atoms): 689 s on 32 vCPUs (AMD EPYC).", "RPBE single point of the cleaved cell, in our DFT code (116 atoms): 680 s on 32 vCPUs (Intel Xeon).", "r²SCAN single points of the bicrystal and the perfect crystal, in our DFT code, in which at least one calculation stopped for want of memory: 2,435 s on 32 vCPUs (Intel Xeon)."]}